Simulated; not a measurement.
{"formula": "C6H4N3NaO3S", "space_group": "P2_1/c", "property": "relaxed structure and formation energy", "method": {"name": "r²SCAN+rVV10", "program": "dft", "known_error": "On molecular and organic crystals with hydrogen in our tests, none with a Hubbard U, it put 14 formation energies 0.1 eV per atom below their measured enthalpies, and made volumes 5% too small, on average. Its competing phases and elements may have used any of our builds. Put on one zero, their energies agreed within 0.13 meV per atom in nine of ten, but about one magnetic run in fifty ended in another state."}, "notes": ["The hull is built from a list of measured and predicted phases of these elements, in the same method. Most of those were relaxed by a learned potential and then loosely by DFT, which in a few left the potential's cell as it was.", "The formation energy leaves out zero-point energy, which matters with so much hydrogen.", "An organic compound can lie far above the hull and still keep, since its bonds change only over high barriers.", "The groups are judged by their atoms' distances, and leave out bonds to metals.", "A label such as C1 counts that element's sites, in the structure's order.", "The formation energy is relative to bcc Na, graphite, O₂ molecules, N₂ molecules, H₂ molecules and orthorhombic S₈.", "Our list of phases has no other structure of this formula, so none was compared.", "The gap in r²SCAN+rVV10 is typically 20 to 30% too narrow, by our tests."], "values": {"formation_energy_eV_per_atom": -0.342, "energy_above_hull_meV_per_atom": 307, "cohesive_energy_eV_per_atom": 4.94, "band_gap_eV": 3.55, "gap_is_direct": false, "least_direct_gap_eV": 3.57, "density_g_per_cm3": 1.75, "volume_Å3_per_atom": 11.69, "magnetic_order": "none", "covalent_groups_of_non_metals_per_formula_unit": {"C6H4N3O3S": 1}, "dimensions_of_bonding": 2, "is_polar": false, "nearest_neighbours_Å": {"C–H": 1.08, "N–N": 1.13, "C–C": 1.38, "O–S": 1.46, "Na–O": 2.26}, "neighbours": {"Na": "7 O at 2.26 to 2.55 Å [distorted NaO₇ pentagonal bipyramid]", "C1": "2 C at 1.39 Å (121° apart) and 1 S at 1.77 Å", "C2, C3, C4 and C5": "1 H at 1.08 to 1.09 Å and 2 C at 1.38 to 1.40 Å (C–C–C 120°)", "C6": "2 C at 1.40 Å and 1 N at 1.41 Å", "O1": "1 S at 1.47 Å and 3 Na (1 at 2.26, 1 at 2.39 and 1 at 2.43 Å)", "O2 and O3": "1 S at 1.46 Å and 2 Na at 2.31 to 2.55 Å", "N1": "1 N at 1.23 Å and 1 C at 1.41 Å (N–N–C 118°)", "N2": "2 N at 1.13 and 1.23 Å (173° apart)", "N3": "1 N at 1.13 Å", "H1, H2, H3 and H4": "1 C at 1.08 to 1.09 Å", "S": "3 O (2 at 1.46 and 1 at 1.47 Å) and 1 C at 1.77 Å"}, "shortest_distances_of_other_pairs_Å": {"Na–Na": 3.09}, "lowest_mixture_of_other_formulas": [{"formula": "NH4CH2O2N", "space_group": "Ibam", "share_of_atoms": 0.306, "formation_energy_eV_per_atom": -0.731, "structure_is_from": "the Materials Project"}, {"formula": "C", "share_of_atoms": 0.3}, {"formula": "Na2SO4", "space_group": "Fddd", "share_of_atoms": 0.194, "formation_energy_eV_per_atom": -2.009, "structure_is_from": "the Materials Project"}, {"formula": "N2", "space_group": "P4_2/mnm", "share_of_atoms": 0.089, "formation_energy_eV_per_atom": -0.047, "structure_is_from": "the Materials Project"}, {"formula": "(NH4)2S5", "space_group": "P2_1/c", "share_of_atoms": 0.083, "formation_energy_eV_per_atom": -0.3, "structure_is_from": "the Materials Project"}, {"formula": "C3H6N6", "space_group": "P2_1/c", "share_of_atoms": 0.028, "formation_energy_eV_per_atom": -0.23}], "energy_above_that_mixture_meV_per_atom": 307}, "measured": ["Measured at 193 K: a = 17.816 Å, b = 8.313 Å, c = 5.937 Å and β = 93.06° (Biesemeier et al., Zeitschrift für Kristallographie - New Crystal Structures 219, 37, 2004; COD 8100008). The relaxed volume is 4.2% smaller. In the measured cell, the relaxed fractional coordinates put every atom but H within 0.09 Å of its measured place, and every H within 0.24 Å. A measured place of H is often rough, above all where it was found with X-rays, which hardly see H and put it too near the atom that it is bonded to.", "Measured: volume 12.19 Å³/atom (193 K, diffraction)."], "structure": {"cell": {"a": 17.652, "b": 8.207, "c": 5.813, "beta": 92.23}, "sites": [["Na", "4e", 0.0185, 0.1866, 0.1328], ["C", "4e", 0.1957, 0.5036, 0.2415], ["C", "4e", 0.2117, 0.586, 0.4475], ["C", "4e", 0.2521, 0.0822, 0.6322], ["C", "4e", 0.2847, 0.5842, 0.5437], ["C", "4e", 0.3253, 0.0851, 0.7291], ["C", "4e", 0.3415, 0.0018, 0.9347], ["O", "4e", 0.0539, 0.0558, 0.8113], ["O", "4e", 0.0804, 0.672, 0.0696], ["O", "4e", 0.1005, 0.1067, 0.4308], ["N", "4e", 0.4166, 0.0126, 0.0247], ["N", "4e", 0.4336, 0.5685, 0.6971], ["N", "4e", 0.4567, 0.6371, 0.8533], ["H", "4e", 0.1673, 0.651, 0.5323], ["H", "4e", 0.2385, 0.1472, 0.4738], ["H", "4e", 0.297, 0.6482, 0.7043], ["H", "4e", 0.3701, 0.1518, 0.6483], ["S", "4e", 0.1015, 0.5042, 0.1267]], "relaxed_in": "r²SCAN+rVV10", "before_relaxation": {"source": "a measured one from the Crystallography Open Database", "space_group": "P2_1/c", "cell": {"a": 17.816, "b": 8.313, "c": 5.937, "beta": 93.06}, "sites": [["Na", "4e", 0.0194, 0.1842, 0.1314], ["C", "4e", 0.195, 0.5044, 0.2422], ["C", "4e", 0.2128, 0.588, 0.4396], ["C", "4e", 0.2494, 0.0834, 0.6378], ["C", "4e", 0.2855, 0.5851, 0.5333], ["C", "4e", 0.3223, 0.0863, 0.7323], ["C", "4e", 0.3399, 0.0029, 0.9296], ["O", "4e", 0.0555, 0.0554, 0.812], ["O", "4e", 0.0802, 0.6705, 0.0784], ["O", "4e", 0.0984, 0.1029, 0.44], ["N", "4e", 0.4157, 0.0169, 0.0176], ["N", "4e", 0.4325, 0.5652, 0.6878], ["N", "4e", 0.4552, 0.6333, 0.8403], ["H", "4e", 0.1753, 0.652, 0.522], ["H", "4e", 0.2373, 0.14, 0.504], ["H", "4e", 0.2961, 0.642, 0.666], ["H", "4e", 0.3616, 0.142, 0.653], ["S", "4e", 0.1009, 0.5052, 0.1316]]}}, "notes_on_the_results": {"notes": ["DFT reaches this structure both by itself and after a learned potential has taken the relaxation's first steps. No distortion of lower symmetry was looked for, except any that an order of spins or orbitals brings, so the crystal may be unstable against one.", "Through its 7 O, Na shares faces with 2 Na, edges with 1 Na and 2 S, and corners with 2 Na and 3 S. Through its 3 O, S shares edges with 2 Na, and corners with 3 Na. That count leaves out C and N.", "The strongest bonds, judged by their lengths, form layers, and the shortest contact between those is N–N at 2.98 Å.", "No moments survive from a start with parallel spins.", "The band gap is indirect, from the zone-boundary point k = (0.5, 0, 0) to Γ. At their nearest, the two edges' k-points lie 0.18 Å⁻¹ apart. The least direct gap lies at Γ. Here k is in the reciprocal axes of the conventional cell."]}, "run_times": {"relaxation_and_ground_state": ["The learned potential PET-MAD, first guess at the structure, which DFT may not use (72 atoms): 31 s on 4 vCPUs (AMD EPYC).", "r²SCAN+rVV10 single point, 2 runs (72 atoms, 12 k-points, spin-polarised): 18 s each on 16 vCPUs (AMD EPYC).", "r²SCAN+rVV10 relaxation, 4 runs (72 atoms): from 18 s (8 k-points, 5 steps) to 46 s (8 k-points, 14 steps) on 16 vCPUs (AMD EPYC), summing to 2.1 min.", "r²SCAN+rVV10 single point with band energies, 2 runs (72 atoms, 12 k-points): 14 s (bands at 10 k-points) and 29 s (bands at 27 k-points) on 16 vCPUs (AMD EPYC).", "Together these used 57 vCPU-minutes."]}}